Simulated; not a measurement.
{"formula": "CuC10N2H6Br6", "space_group": "P-1", "property": "relaxed structure and formation energy", "method": {"name": "r²SCAN+rVV10", "program": "dft", "known_error": "On molecular and organic crystals with hydrogen in our tests, none with a Hubbard U, it put 14 formation energies 0.1 eV per atom below their measured enthalpies, and made volumes 5% too small, on average. Its competing phases and elements may have used any of our builds. Put on one zero, their energies agreed within 0.13 meV per atom in nine of ten, but about one magnetic run in fifty ended in another state."}, "notes": ["The hull is built from a list of measured and predicted phases of these elements, in the same method. Most of those were relaxed by a learned potential and then loosely by DFT, which in a few left the potential's cell as it was.", "In our tests the cohesive energies of 22 transition metals missed by 0.4 eV per atom on average, and a compound carries its elements' errors in proportion.", "The formation energy leaves out zero-point energy, which matters with so much hydrogen.", "The cohesive energy is relative to free atoms, and not to free molecules.", "An organic compound can lie far above the hull and still keep, since its bonds change only over high barriers.", "A label such as C1 counts that element's sites, in the structure's order.", "The formation energy is relative to fcc Cu, graphite, N₂ molecules, H₂ molecules and solid Br₂.", "Our list of phases has no other structure of this formula, so none was compared.", "r²SCAN binds monovalent Cu in halides too weakly against divalent Cu and the metal, by 0.3 to 0.5 eV for each Cu atom in our tests against measurement. So it makes the real CuCl, CuBr and CuI unstable, and halides with less Cu too stable.", "Without a U, the gap in r²SCAN+rVV10 of a compound with moments on an open d shell can be several times too narrow.", "r²SCAN+rVV10 can choose the wrong magnetic order, or give one to a crystal that really has none."], "caution": "Some of these results are doubtful; see the notes after them.", "values": {"formation_energy_eV_per_atom": -0.006, "energy_above_hull_meV_per_atom": 269, "cohesive_energy_eV_per_atom": 4.55, "band_gap_eV": 1.23, "gap_is_direct": false, "least_direct_gap_eV": 1.8, "density_g_per_cm3": 2.96, "volume_Å3_per_atom": 15.62, "magnetic_order": "ferromagnetic", "kind_of_order_is_decided_in_this_method": false, "net_moment_μB_per_formula_unit": 1.0, "dimensions_of_bonding": 0, "is_polar": false, "nearest_neighbours_Å": {"C–H": 1.08, "C–N": 1.33, "C–C": 1.38, "C–Br": 1.88, "Cu–N": 1.95, "Cu–Br": 2.45}, "neighbours": {"Cu": "2 N at 1.95 Å (180° apart) and 2 Br at 2.45 Å [CuN₂Br₂ square; 2 more Br at 3.09 Å]", "C1 and C3": "1 H at 1.08 Å and 2 C at 1.38 to 1.39 Å (C–C–C 118 to 119°)", "C2": "1 N at 1.33 Å, 1 C at 1.38 Å (N–C–C 123°) and 1 Br at 1.89 Å", "C4": "1 H at 1.08 Å, 1 N at 1.34 Å and 1 C at 1.38 Å (N–C–C 121°)", "C5": "2 C at 1.38 and 1.39 Å (120° apart) and 1 Br at 1.88 Å", "N": "2 C at 1.33 and 1.34 Å (120° apart) and 1 Cu at 1.95 Å", "H1, H2 and H3": "1 C at 1.08 Å", "Br1": "1 Cu at 2.45 Å", "Br2 and Br3": "1 C at 1.88 to 1.89 Å"}, "lowest_mixture_of_other_formulas": [{"formula": "NH4Br3", "space_group": "Pnma", "share_of_atoms": 0.4, "formation_energy_eV_per_atom": -0.467, "structure_is_by_analogy": true}, {"formula": "C", "share_of_atoms": 0.4}, {"formula": "CuBr2", "space_group": "C2/m", "share_of_atoms": 0.12, "formation_energy_eV_per_atom": -0.422, "structure_is_from": "the Materials Project"}, {"formula": "NH4Br", "space_group": "P-43m", "share_of_atoms": 0.06, "formation_energy_eV_per_atom": -0.6, "structure_is_from": "the Materials Project"}, {"formula": "N2", "space_group": "P4_2/mnm", "share_of_atoms": 0.02, "formation_energy_eV_per_atom": -0.047, "structure_is_from": "the Materials Project"}], "energy_above_that_mixture_meV_per_atom": 269}, "measured": ["Measured at 295 K: a = 6.307 Å, b = 8.075 Å, c = 8.571 Å, α = 104.52°, β = 94.54° and γ = 102.96° (Awwadi et al., CrystEngComm, 2013; COD 7209512). The relaxed volume is 4.2% smaller. In the measured cell, the relaxed fractional coordinates put every atom but H within 0.09 Å of its measured place, and every H within 0.24 Å. A measured place of H is often rough, above all where it was found with X-rays, which hardly see H and put it too near the atom that it is bonded to.", "Measured: volume 16.30 Å³/atom (295 K, diffraction)."], "structure": {"cell": {"a": 6.276, "b": 7.977, "c": 8.437, "alpha": 105.92, "beta": 94.64, "gamma": 103.35}, "sites": [["Cu", "1a", 0, 0, 0], ["C", "2i", 0.0617, 0.8048, 0.408], ["C", "2i", 0.0946, 0.89, 0.2861], ["C", "2i", 0.1469, 0.306, 0.5994], ["C", "2i", 0.2691, 0.2314, 0.8421], ["C", "2i", 0.3132, 0.3235, 0.7265], ["N", "2i", 0.0655, 0.1275, 0.8353], ["H", "2i", 0.1781, 0.3753, 0.5064], ["H", "2i", 0.1945, 0.8238, 0.5065], ["H", "2i", 0.3954, 0.2391, 0.9412], ["Br", "2i", 0.1307, 0.7502, 0.8339], ["Br", "2i", 0.3733, 0.0405, 0.2816], ["Br", "2i", 0.3977, 0.5298, 0.2536]], "relaxed_in": "r²SCAN+rVV10", "before_relaxation": {"source": "a measured one from the Crystallography Open Database", "space_group": "P-1", "cell": {"a": 6.307, "b": 8.075, "c": 8.571, "alpha": 104.52, "beta": 94.54, "gamma": 102.96}, "sites": [["Cu", "1a", 0, 0, 0], ["C", "2i", 0.0605, 0.8011, 0.4042], ["C", "2i", 0.0922, 0.8865, 0.2868], ["C", "2i", 0.1443, 0.3099, 0.6023], ["C", "2i", 0.262, 0.2359, 0.8391], ["C", "2i", 0.306, 0.3258, 0.7259], ["N", "2i", 0.0609, 0.1295, 0.8347], ["H", "2i", 0.1714, 0.3719, 0.525], ["H", "2i", 0.1737, 0.8169, 0.4872], ["H", "2i", 0.3734, 0.2478, 0.9221], ["Br", "2i", 0.1266, 0.7598, 0.8382], ["Br", "2i", 0.3691, 0.0351, 0.2817], ["Br", "2i", 0.4102, 0.527, 0.2542]]}}, "notes_on_the_results": {"notes": ["DFT reaches this structure both by itself and after a learned potential has taken the relaxation's first steps. No distortion of lower symmetry was looked for, except any that an order of spins or orbitals brings, so the crystal may be unstable against one.", "The lowest orders that were compared lie within 1 meV per magnetic atom of each other, so in this method the crystal would order only below about 10 K, if at all, unless other pairs of spins couple more strongly.", "The strongest bonds, judged by their lengths, form separate CuC₁₀N₂H₆Br₆ groups, and the shortest contact between those is H–Br at 2.92 Å. Between atoms other than H it is C–C at 3.37 Å.", "The magnetic order is undecided, since the lowest states are too close to rank with confidence.", "The band gap runs from the top of the valence bands at a point near k = (0.47, −0.33, 0.06) in the majority spin to the bottom of the conduction bands at the zone-boundary point k = (0, 0, 0.5) in the other. The least direct gap within one spin lies at a point near k = (−0.04, 0.4, 0.33). Here k is in the reciprocal axes of the conventional cell."]}, "run_times": {"relaxation_and_ground_state": ["The learned potential PET-MAD, first guess at the structure, which DFT may not use (25 atoms): 39 s on 4 vCPUs (AMD EPYC).", "r²SCAN+rVV10 single point, 17 runs: from 6 s (25 atoms, 24 k-points, light settings) to 13 s (50 atoms, 12 k-points, spin-polarised, light settings) on 16 vCPUs (AMD EPYC), summing to 2.5 min.", "r²SCAN+rVV10 relaxation, 5 runs (spin-polarised): from 13 s (25 atoms, 18 k-points, 7 steps) to 35 s (50 atoms, 60 k-points, 2 steps) on 16 vCPUs (AMD EPYC), summing to 2.3 min.", "r²SCAN+rVV10 single point with band energies, 3 runs (25 atoms, 120 k-points, spin-polarised): from 29 s (bands at 15 k-points) to 38 s (bands at 113 k-points) on 16 vCPUs (AMD EPYC), summing to 97 s.", "Together these used 1.8 vCPU-hours."]}}